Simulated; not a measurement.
{"formula": "Sr7Hf(BO3)6", "space_group": "R-3", "property": "band gap under pressure", "method": {"name": "r²SCAN, from cells of slightly less and more volume with the shape and atoms relaxed, at 0 K", "program": "dft", "known_error": "In our tests of r²SCAN on nine mostly stiff crystals without moments, the gap's dE/d ln V was on average 1.0 eV from the measured one and its dE/dP 7 meV per GPa, though a soft crystal's error per GPa can be many times that."}, "notes": ["The slopes leave out spin–orbit coupling, which can change them.", "The remaining notes are on the crystal's structure and ground state.", "The gap in r²SCAN is typically 20 to 30% too narrow, by our tests."], "caution": "Some of these results are doubtful; see the notes after them.", "structure": {"cell": {"a": 12.497, "c": 9.413}, "sites": [["Sr", "3a", 0, 0, 0], ["Sr", "18f", 0.0406, 0.4628, 0.316], ["Hf", "3b", 0, 0, 0.5], ["B", "18f", 0.0553, 0.1988, 0.2429], ["O", "18f", 0.0067, 0.7428, 0.7992], ["O", "18f", 0.0399, 0.1561, 0.3844], ["O", "18f", 0.0475, 0.8669, 0.1581]], "relaxed_in": "r²SCAN", "starting_structure": "a calculated one from the Materials Cloud three-dimensional crystals database, as copied in the data set Massive Atomic Diversity"}, "values": {"gap_slope_with_pressure_meV_per_GPa": null, "gap_slope_with_log_volume_eV": null, "least_direct_gap_slope_with_log_volume_eV": null, "hydrostatic_bulk_modulus_GPa": 45.1}, "ground_state": {"method": "r²SCAN", "program": "dft", "energy_above_hull_meV_per_atom": 0, "band_gap_eV": 5.0, "band_gap_with_spin_orbit_eV": 4.99, "magnetic_order": "none"}, "notes_on_the_results": {"notes": ["With 2% less and more volume (steps of 0.02 in ln V), and the shape and atoms relaxed, the pressure changes by +0.87 and −0.94 GPa, which is a bulk modulus of 45.1 GPa. Each 1% of volume changes a by 0.37% and c by 0.26%.", "The r²SCAN gap changes by +121 meV when squeezed and by −105 meV when stretched. Those make no single slope. The squeezed side alone gives a dE/d ln V of −6.04 eV and the stretched side −5.27, and neither counts as a result.", "The least direct gap changes by +117 meV when squeezed and by −102 meV when stretched. Those make no single slope. The squeezed side alone gives a dE/d ln V of −5.85 eV and the stretched side −5.09, and neither counts as a result.", "Its elastic constants give a hydrostatic bulk modulus of 42.4 GPa instead, so the modulus and any slopes are rough."]}, "run_times": {"this_property": ["r²SCAN relaxation in a fixed cell, 5 runs (32 atoms, 100 k-points): from 19 s (4 steps) to 36 s (5 steps) on 16 vCPUs (AMD EPYC), summing to 2.2 min.", "r²SCAN single point with band energies, 3 runs (32 atoms, 3×3×3 k-mesh, bands at 30 k-points): 9 to 11 s each on 16 vCPUs (AMD EPYC), summing to 29 s.", "Together these used 44 vCPU-minutes."]}}